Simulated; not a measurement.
{"material": "amorphous Sn₇₁Ga₂₁In₈ oxide", "family": "amorphous oxide semiconductors", "design": {"base": "Sn", "second": "Ga", "second_percent": 21, "third": "In", "third_percent": 8, "fourth": null, "fourth_percent": 0}, "nominal_atomic_percent": {"Ga": 7.36, "In": 2.8, "O": 64.97, "Sn": 24.87}, "method": "One cell of this glass, which learned potentials quenched from the melt and DFT then relaxed. One cell's values scatter about the glass's. Springs kept the hot anions from pairing. So fast a quench leaves more disorder than a real glass has, and the composition may really crystallise or unmix. VASP then calculated the cells in r²SCAN+rVV10 at one k-point, without spin. A cell counts as relaxed if no force is over 0.15 eV/Å. A learned potential proposes how the ions follow a strain or a field, and directions in which it slides are pinned. That can leave one cell's modulus a fifth too high. The moduli are Voigt's averages, an upper bound. Neighbours are counted within 1.32 times the cation's usual distance to its three nearest anions, and their means are over the cations. The mean bond length averages each kind of bond's median. The formation energy is from the elements' crystals and molecules, whose runs had their own cutoff and k-meshes, with no correction. The electrons' responses are plain r²SCAN's. ε∞ is from our DFT code, by perturbation theory on a 3×3×3 mesh, with the cells as VASP had relaxed them. The ions' part of κ is VASP's, with Born charges from a finite field at one k-point. The spectrum is VASP's, of independent electrons on a 3×3×3 mesh, with the empty bands raised by HSE06's shift. Tauc's line is fitted where α is 30,000 to 200,000 per cm, and no gap is given where it ends well below the cells' lowest transitions. The index is at 633 nm, from our DFT code's ε∞, with that spectrum's dispersion.", "check_against_measurements": {"summary": "Against measurements on dense films and bulk glasses of oxides and oxynitrides, this method's mean error, and its root-mean-square error in a change, were: density 1% low and 5% (45 cases); Young's modulus 18% low and 21% (29 cases); index 1% high and 3% (34 cases); dielectric constant κ 3% low and 37% (76 cases); Tauc gap 13% low and 23% (31 cases, and 1 with no value). Over amorphous materials of all sorts, they were 1% high and 2% for 50 bond lengths, and 1% high and 13% for 53 coordination numbers. No formation energy or thermal conductivity was compared. Those cases had ε∞ from VASP's finite field at one k-point, so the index and κ with our DFT code's ε∞ haven't been compared with measurements.", "properties": {"density": {"bar": "met", "least_change_taken_as_resolved": "12%"}, "Young's modulus": {"bar": "missed, with an error in a change of 21% (23% among films), against a bar of 11% and 64% for predicting no change", "least_change_taken_as_resolved": "26%"}, "refractive index": {"bar": "missed, with an error in a change of 4.1% among films, against a bar of 3.5% and 19% for predicting no change", "least_change_taken_as_resolved": "7%"}, "dielectric constant κ": {"bar": "missed, with an error in a change of 37% (45% among films), against a bar of 15% and 90% for predicting no change", "least_change_taken_as_resolved": "57%"}, "mean bond length": {"bar": "missed, with an error in a change of 2.7% among films, against a bar of 2% and 22% for predicting no change", "least_change_taken_as_resolved": "4%"}, "mean coordination number": {"bar": "missed, with an error in a change of 13% (15% among films), against a bar of 10% and 69% for predicting no change", "least_change_taken_as_resolved": "17%"}}}, "atoms_in_the_cell": {"Ga": 8, "In": 2, "O": 65, "Sn": 25}, "density_g_per_cm3": 6.416, "youngs_modulus_gpa": 131.489, "mean_coordination": 5.743, "mean_bond_length_angstrom": 2.047, "formation_energy_ev_per_atom": -1.806, "static_dielectric_constant": 14.044, "refractive_index": 2.126, "bulk_modulus_gpa": 135.994, "shear_modulus_gpa": 49.105, "electronic_dielectric_constant": 4.275, "hse06_gap_between_levels_at_gamma_ev": 2.142, "failures": [], "structure_from_the_learned_potential": {"cubic_cell_side_angstrom": 10.749, "positions_angstrom": {"Ga": [[3.854, 0.539, 4.987], [10.053, 1.126, 0.341], [7.41, 2.963, 0.836], [4.829, 2.421, 2.903], [6.28, 6.055, 10.68], [2.652, 8.259, 6.176], [7.179, 5.299, 7.415], [7.96, 7.9, 5.609]], "In": [[4.869, 3.294, 8.847], [7.246, 0.7, 9.14]], "O": [[2.885, 10.386, 2.075], [8.115, 9.742, 5.753], [2.723, 4.38, 5.371], [0.129, 1.825, 5.309], [3.026, 7.08, 4.613], [2.312, 6.205, 2.043], [7.756, 4.766, 0.466], [1.107, 1.43, 0.186], [1.02, 7.551, 6.814], [9.089, 6.745, 4.744], [7.531, 5.916, 2.886], [7.002, 7.595, 0.942], [1.212, 8.44, 2.118], [6.62, 10.402, 0.231], [3.537, 1.728, 9.364], [4.67, 8.611, 2.202], [3.188, 1.286, 6.549], [5.41, 4.678, 7.279], [5.177, 7.505, 9.606], [1.279, 8.576, 9.735], [2.716, 3.824, 8.039], [1.024, 3.165, 2.912], [8.384, 4.237, 8.403], [6.636, 8.403, 4.239], [0.264, 0.757, 2.627], [10.235, 6.894, 9.774], [5.987, 10.012, 8.115], [2.266, 3.712, 0.477], [5.697, 0.365, 5.436], [8.286, 1.325, 4.44], [9.603, 7.791, 1.848], [5.59, 2.961, 4.687], [5.636, 0.483, 2.815], [7.624, 4.072, 5.923], [4.066, 1.77, 1.237], [10.64, 9.525, 4.605], [9.04, 4.076, 3.596], [0.066, 4.227, 6.653], [3.919, 9.916, 10.066], [7.417, 6.333, 9.164], [8.315, 9.949, 2.582], [3.776, 4.08, 2.669], [9.139, 1.495, 9.542], [8.49, 1.471, 7.047], [0.485, 5.795, 4.089], [6.466, 2.343, 10.177], [2.621, 6.507, 10.327], [4.964, 4.786, 10.166], [9.948, 10.038, 0.595], [8.361, 9.049, 9.287], [3.214, 1.756, 3.802], [5.517, 5.81, 4.425], [9.257, 7.194, 7.198], [3.054, 9.614, 4.872], [6.7, 7.108, 6.76], [6.44, 3.247, 2.354], [10.51, 10.166, 7.583], [3.031, 9.419, 7.665], [0.782, 1.916, 7.957], [3.672, 7.057, 7.234], [10.658, 3.826, 9.557], [10.476, 5.45, 1.133], [5.199, 6.013, 1.491], [5.76, 1.757, 7.723], [9.024, 2.183, 1.497]], "Sn": [[1.77, 2.821, 9.569], [0.9, 7.104, 0.562], [2.913, 8.578, 3.13], [2.099, 4.791, 3.472], [2.137, 1.583, 1.988], [6.685, 8.164, 8.512], [9.529, 5.979, 2.854], [3.278, 8.095, 9.241], [4.245, 5.663, 5.967], [4.131, 0.256, 8.195], [6.023, 7.219, 2.779], [6.801, 2.079, 6.023], [9.72, 2.808, 8.021], [4.717, 10.549, 1.092], [10.574, 6.132, 6.011], [7.008, 10.405, 4.024], [6.952, 4.349, 3.988], [10.455, 8.398, 8.378], [9.939, 2.315, 3.424], [8.151, 9.131, 0.653], [9.269, 5.197, 10.053], [1.795, 2.865, 6.461], [3.585, 5.097, 0.83], [10.351, 9.573, 2.659], [9.827, 0.107, 5.887]]}}, "structure_relaxed_by_dft": {"cubic_cell_side_angstrom": 10.746, "positions_angstrom": {"Ga": [[3.87, 0.537, 4.978], [10.059, 1.129, 0.339], [7.41, 2.964, 0.844], [4.826, 2.432, 2.909], [6.274, 6.05, 10.68], [2.639, 8.249, 6.171], [7.186, 5.311, 7.425], [7.933, 7.9, 5.6]], "In": [[4.866, 3.294, 8.844], [7.241, 0.706, 9.135]], "O": [[2.876, 10.393, 2.084], [8.133, 9.742, 5.739], [2.735, 4.374, 5.379], [0.148, 1.812, 5.299], [3.011, 7.064, 4.595], [2.301, 6.212, 2.042], [7.754, 4.773, 0.472], [1.122, 1.417, 0.182], [1.002, 7.539, 6.811], [9.085, 6.76, 4.736], [7.529, 5.928, 2.886], [6.995, 7.603, 0.945], [1.217, 8.451, 2.11], [6.615, 10.402, 0.23], [3.545, 1.718, 9.365], [4.657, 8.605, 2.188], [3.198, 1.277, 6.548], [5.416, 4.679, 7.288], [5.164, 7.512, 9.606], [1.27, 8.58, 9.738], [2.717, 3.809, 8.03], [1.027, 3.176, 2.921], [8.397, 4.236, 8.402], [6.613, 8.416, 4.236], [0.252, 0.764, 2.61], [10.241, 6.87, 9.761], [5.981, 10.011, 8.105], [2.268, 3.703, 0.475], [5.71, 0.37, 5.441], [8.28, 1.342, 4.425], [9.62, 7.776, 1.833], [5.579, 2.974, 4.7], [5.626, 0.481, 2.823], [7.627, 4.086, 5.923], [4.065, 1.774, 1.238], [10.666, 9.532, 4.594], [9.033, 4.079, 3.595], [0.062, 4.212, 6.643], [3.913, 9.909, 10.066], [7.41, 6.334, 9.159], [8.315, 9.932, 2.586], [3.773, 4.084, 2.668], [9.136, 1.489, 9.532], [8.502, 1.472, 7.031], [0.48, 5.784, 4.102], [6.465, 2.347, 10.175], [2.606, 6.504, 10.325], [4.952, 4.787, 10.16], [9.943, 10.032, 0.588], [8.364, 9.045, 9.282], [3.203, 1.764, 3.813], [5.515, 5.817, 4.431], [9.234, 7.174, 7.208], [3.078, 9.601, 4.873], [6.67, 7.117, 6.754], [6.442, 3.251, 2.365], [10.524, 10.15, 7.575], [3.027, 9.412, 7.662], [0.787, 1.901, 7.945], [3.652, 7.039, 7.242], [10.662, 3.803, 9.567], [10.47, 5.431, 1.134], [5.192, 6.006, 1.503], [5.772, 1.766, 7.717], [9.03, 2.195, 1.497]], "Sn": [[1.777, 2.805, 9.564], [0.886, 7.102, 0.57], [2.91, 8.578, 3.129], [2.109, 4.809, 3.485], [2.134, 1.597, 1.991], [6.678, 8.164, 8.513], [9.527, 5.973, 2.855], [3.265, 8.09, 9.24], [4.256, 5.66, 5.976], [4.128, 0.251, 8.189], [6.015, 7.221, 2.779], [6.809, 2.09, 6.019], [9.727, 2.802, 8.014], [4.709, 10.551, 1.092], [10.549, 6.119, 6.015], [7.012, 10.413, 4.022], [6.952, 4.36, 3.989], [10.441, 8.388, 8.382], [9.941, 2.324, 3.428], [8.144, 9.136, 0.651], [9.277, 5.179, 10.059], [1.803, 2.848, 6.447], [3.576, 5.099, 0.829], [10.354, 9.573, 2.65], [9.842, 0.102, 5.886]]}}, "run_times": ["melt and quench on the learned potential PET-MAD-S 1.6, 6 runs (97 to 100 atoms): 8,906 to 14,450 s each on 4 vCPUs (AMD EPYC).", "r²SCAN response to a field in our DFT code, 4 runs (97 to 100 atoms): 24 to 29 s each on one H100."]}